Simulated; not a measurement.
{"title": "Selective deposition: the packing of a layer of BuSH [butanethiol] on hydroxylated rutile SnO₂(110), with 4.7 terminal OH and 4.7 bridging OH per nm²", "series": [{"series": "Selective deposition: a layer of BuSH [butanethiol] on each surface", "what_changes": "the surface"}, {"series": "Selective deposition: a layer of each inhibitor on hydroxylated rutile SnO₂(110), with 4.7 terminal OH and 4.7 bridging OH per nm²", "what_changes": "the inhibitor"}], "layer": "a layer of C₄H₉S from BuSH, held by S–Sn bonds, in place of some of the face's OH", "equation": "BuSH + OH* → C₄H₉S* + H₂O", "notation": "A star marks what is bound to the surface.", "method": {"slab": "The slab was cut from the bulk crystal, with 4 trilayers, of which the lowest 2 are held. Water was split on it, at places that were sought with the learned potential PET-MAD and ranked in r²SCAN+rVV10. Its back has the same ending, which is held too. For this record DFT relaxed all but the 90 held atoms of the slab's 180 (Sn₄₈H₂₄O₁₀₈), in a periodic cell of 11.71 by 11.71 Å at 70° (1.29 nm²) that is 35 Å high.", "dft": "Plane-wave PAW DFT, with a cutoff of 540 eV (around which the plane waves fade out), the Γ point alone, Gaussian smearing of 0.01 eV and a dipole correction. Each gas is one molecule in a box, at the same cutoff. Structures were converged on r²SCAN+rVV10's own forces, nearly always to 0.04 eV/Å, and to 0.1 unless a doubt says otherwise, by our optimiser, in which a learned potential only chooses the next point. Each energy is then a single point with a search for lower electronic states, magnetic ones included. The values in HSE06-D3(BJ), optB88-vdW and rev-vdW-DF2 are such single points on r²SCAN+rVV10's structures, and not those methods' own minima or saddles.", "form": "Its form is the product of a first reaction on the clean face: condensation of its S–H with the face's O–H group.", "search": "Molecules were added one at a time, from 405 starts in all, which the potential PET-MAD (PET-MAD-S 1.6, learned from r²SCAN without spin), with D3(BJ) added, relaxed and ranked. In that search each took the lowest site that was left, and the earlier ones kept theirs, though DFT may have preferred other sites at each coverage. The best were also annealed from 450 K with a second learned potential. At each listed coverage DFT took a few steps from the best few of each search, and relaxed the lowest. A lower packing may exist."}, "known_errors": ["This method's transition states missed our check against measurements: r²SCAN+rVV10 put 18 of 19, mostly of small molecules on silicon and metals, lower against the gas than experiments do, and was off by 0.38 eV on average (76% of their mean size, or 3.7 decades in a rate at 250 °C), and rev-vdW-DF2 by 0.30 eV (59%). A second check judged r²SCAN+rVV10's mean errors by pass marks that we fixed beforehand. Its measurements are mostly of small molecules, and its desorptions mostly of weakly bound ones, near 200 K. The 55 free-energy barriers to desorption from metals were 22% off, mostly too high, which passes, but is no better than guessing one value for all (rev-vdW-DF2 was 30% off, mostly too low, and misses). Without Au and Ag r²SCAN+rVV10's error is 32%, which would miss. The 31 on bare oxides and graphite were 18% off, which passes (rev-vdW-DF2 was 29% off, and misses). The 20 prefactors of desorption were 1.5 decades off, mostly too high, which only just passes, but is no better than guessing one value for all. The 16 free-energy barriers to a first reaction on metals were 26% off, mostly too low, which misses (rev-vdW-DF2 was 26% off, mostly too low, and misses). The 14 free-energy barriers to a layer's decomposition on metals were 51% off, mostly too high, which misses, and is no better than guessing one value for all (rev-vdW-DF2 was 50% off, and misses). The worst was four times too high, in a perfect layer that left its fragments no free site, and 3 more layers gave no value. The 10 chances that a precursor reacts at a collision were 4.2 decades off, too high in 8, which misses, and is no better than guessing one value for all (rev-vdW-DF2 was 4.0 decades off, too high in 8, and misses). About half of those references are our estimates from the dose that saturates a face, whereas the calculation is for its best site. The 12 chances that H₂ or CH₄ reacts at a collision with a metal were 1.6 decades off, too high in 12, which passes (rev-vdW-DF2 was 1.0 decades off, too high in 10, and passes). The 43 full layers' densities were 27% off, which misses. On metals the outcome was right for 42 of 43 molecules that react on heating, and 18 of 27 that leave whole, which misses. Another 5 of its slowest cases hadn't ended. No rate was checked for a precursor of Mo, Ru or Hf, on a native oxide, or for any precursor on a layer.", "Of 30 random early layers that were searched again, twice as hard and from another seed, 28 (nine on conductors) were compared in r²SCAN+rVV10, as the other two had since been given another form. The full layer's count changed in 10 (36%), by one molecule in seven and by two in three, so its density is rough. At the same coverage the mean energy of adding moved by 0.05 eV on average (4% of its mean size), either way. The first molecule's moved by over 0.1 eV in five, and by 0.69 eV (32%) at most.", "Binding on this face changes with the number of layers. On the bare slab, split water is bound about 0.1 eV (6%) more weakly than with five or six.", "Every molecule takes one form, that of the first on the clean face, and counts only if it lies about as close to the face as that. Later reactions, such as further bonds to the face or cross-links, are left out, as are the barriers to adding each molecule. The cell holds a whole number of molecules, so the density comes in steps of 0.78 per nm². A real layer has disorder and gaps that so small a cell can't show.", "Energies are electronic ones, extrapolated to no smearing, with no zero-point, thermal or entropy terms and no spin–orbit coupling. They hold for this slab and coverage, and the slab's size wasn't varied for this case.", "These are calculated steps on ideal slabs, and no forecast of whether or where a film grows, even where the methods agree. A rule that we built on such steps called 22 of 50 published cases of selective deposition rightly (44%), where always saying “no selectivity” gets 25."], "coverages": {"about": "An energy of adding is the equation's, for each molecule that was added since the row before, and is negative where that is favourable. Heights are those of each molecule's top atom above the clean face's four highest heavy atoms. The hidden share and the widest opening (a circle's diameter) are of the molecules' van der Waals spheres, seen from straight above. The spacing is the mean distance to the nearest molecule's foot. Charges are Bader's, for each molecule's largest fragment. All but the energies are r²SCAN+rVV10's.", "in_order": [{"molecules": 0, "per_nm2": 0.0, "protons_on_the_face": {"O–H": 12}, "dipole_e_Å": -0.01, "levels_from_the_vacuum_eV": {"highest_filled": -7.49, "lowest_empty": -5.2}}, {"molecules": 1, "per_nm2": 0.8, "energy_of_adding_eV": {"r²SCAN+rVV10": -0.26, "rev-vdW-DF2": -0.27, "optB88-vdW": -0.37, "HSE06-D3(BJ)": -0.49}, "bonds_to_the_face": {"S–Sn": {"for_each_molecule": 1.0, "mean_Å": 2.48}}, "heights_Å": [4.0], "spacing_Å": 11.7, "hidden_share": 0.25, "widest_opening_Å": 7.5, "charge_e": -0.42, "protons_on_the_face": {"O–H": 11}, "dipole_e_Å": 0.11, "levels_from_the_vacuum_eV": {"highest_filled": -6.14, "lowest_empty": -5.03}}, {"molecules": 2, "per_nm2": 1.6, "bonds_to_the_face": {"S–Sn": {"for_each_molecule": 1.0, "mean_Å": 2.48}}, "heights_Å": [4.4, 4.4], "spacing_Å": 6.7, "hidden_share": 0.45, "widest_opening_Å": 5.3, "charge_e": -0.42, "protons_on_the_face": {"O–H": 10}, "dipole_e_Å": 0.2, "levels_from_the_vacuum_eV": {"highest_filled": -6.05, "lowest_empty": -4.88}}, {"molecules": 3, "per_nm2": 2.3, "bonds_to_the_face": {"S–Sn": {"for_each_molecule": 1.0, "mean_Å": 2.48}}, "heights_Å": [3.6, 4.4, 4.5], "spacing_Å": 4.4, "hidden_share": 0.7, "widest_opening_Å": 4.3, "charge_e": -0.42, "protons_on_the_face": {"O–H": 9}, "dipole_e_Å": 0.27, "levels_from_the_vacuum_eV": {"highest_filled": -5.53, "lowest_empty": -4.78}}, {"molecules": 4, "per_nm2": 3.1, "is": "the full layer", "bonds_to_the_face": {"S–Sn": {"for_each_molecule": 1.0, "mean_Å": 2.48}}, "heights_Å": [4.0, 4.0, 4.5, 4.5], "spacing_Å": 3.4, "hidden_share": 0.9, "widest_opening_Å": 1.3, "charge_e": -0.42, "protons_on_the_face": {"O–H": 8}, "dipole_e_Å": 0.37, "levels_from_the_vacuum_eV": {"highest_filled": -5.37, "lowest_empty": -4.64}}, {"molecules": 5, "per_nm2": 3.9, "is": "one more than the full layer", "bonds_to_the_face": {"S–Sn": {"for_each_molecule": 1.2, "mean_Å": 2.52}}, "heights_Å": [3.7, 3.7, 5.4, 5.5, 6.1], "spacing_Å": 3.4, "hidden_share": 0.94, "widest_opening_Å": 1.3, "charge_e": -0.42, "protons_on_the_face": {"O–H": 7}, "dipole_e_Å": 0.55, "levels_from_the_vacuum_eV": {"highest_filled": -4.97, "lowest_empty": -4.37}}]}, "full_layer": {"criterion": "By our own criterion the layer is full once further molecules would each gain over 0.5 eV less than the first, on average. That is the least limit that we use.", "molecules": 4, "per_nm2": 3.1, "count_by_each_method_among_the_listed_coverages": {"r²SCAN+rVV10": 4, "rev-vdW-DF2": 4, "optB88-vdW": 4, "HSE06-D3(BJ)": 4}}, "values": [{"quantity": "the energy of adding the first molecule", "eV": {"r²SCAN+rVV10": -0.26, "rev-vdW-DF2": -0.27, "optB88-vdW": -0.37, "HSE06-D3(BJ)": -0.49}, "agreement": "The slab's 4 methods with dispersion agree on the sign, and span 0.23 eV, or 88% of r²SCAN+rVV10's value."}, {"quantity": "the mean energy of adding a molecule, up to the full layer", "eV": {"r²SCAN+rVV10": -0.21, "rev-vdW-DF2": -0.22, "optB88-vdW": -0.35, "HSE06-D3(BJ)": -0.44}, "agreement": "The slab's 4 methods with dispersion agree on the sign, and span 0.23 eV, or 110% of r²SCAN+rVV10's value."}], "structure": {"about": "The full layer as r²SCAN+rVV10 relaxed it, in Å, without the hydrogens on carbon. The vacuum lies along +z.", "cell_in_the_plane": [[11.71, 0.0], [4.02, 11.0]], "molecules": ["C 7.52 4.59 24.03; C 6.38 5.12 23.19; C 6.62 6.54 22.69; C 5.46 7.01 21.83; S 5.79 8.63 21.02", "C 11.36 -0.91 24.04; C 10.21 -0.37 23.20; C 10.46 1.05 22.69; C 9.30 1.52 21.83; S 9.63 3.13 21.02", "C 12.02 7.69 23.72; C 10.58 7.82 23.24; C 10.32 9.12 22.48; C 8.90 9.16 21.97; S 8.52 10.65 20.98", "C 15.87 2.19 23.72; C 14.43 2.33 23.24; C 14.17 3.62 22.48; C 12.74 3.67 21.97; S 12.37 5.15 20.98"], "atoms_of_the_face_that_they_are_bonded_to": "Sn 8.55 10.11 18.55; Sn 9.75 2.77 18.58; Sn 12.39 4.61 18.55; Sn 5.91 8.27 18.58"}, "notes_on_the_results": {"doubts": ["By r²SCAN+rVV10 this form wouldn't be taken up in 100 s at 100 Pa and then stay for a second, between 100 and 300 °C, so the layer may not form."]}, "run_times": ["search for a layer's packing with the learned potential PET-MAD and D3(BJ), 6 runs (194 to 264 atoms): 390 to 802 s each on 32 vCPUs (Intel Xeon).", "r²SCAN+rVV10 relaxation, with the learned potential PET-MAD choosing the steps, 3 runs (180 to 216 atoms): 44 to 265 s each on 16 vCPUs (AMD EPYC, Intel Xeon).", "r²SCAN+rVV10 single point, with a search for lower electronic states, 8 runs (180 to 240 atoms): 107 to 503 s each on 16 vCPUs (AMD EPYC, Intel Xeon).", "anneals by molecular dynamics, and relaxations with a learned potential, and not DFT, 5 runs (192 to 240 atoms): 125 to 160 s each on one shared H100.", "r²SCAN+rVV10 start of a relaxation, with the learned potential PET-MAD choosing the steps, 25 runs (192 to 240 atoms): 54 to 324 s each on 16 vCPUs (AMD EPYC, Intel Xeon).", "r²SCAN+rVV10 relaxation of a molecule in the DFT code, with the learned potential PET-MAD choosing the steps, 2 runs (3 to 15 atoms): 24 to 168 s each on 8 vCPUs (AMD EPYC, Intel Xeon).", "r²SCAN+rVV10 single point of a molecule in the DFT code, with a search for lower electronic states, 2 runs (3 to 15 atoms): 27 to 74 s each on 8 vCPUs (AMD EPYC, Intel Xeon).", "search for a layer's weakest molecule with the learned potential PET-MAD and D3(BJ) (236 atoms): 135 s on 16 vCPUs (AMD EPYC).", "rev-vdW-DF2 single point, with a search for lower electronic states, 7 runs (180 to 240 atoms): 103 to 241 s each on 16 vCPUs (AMD EPYC, Intel Xeon).", "optB88-vdW single point, with a search for lower electronic states, 7 runs (180 to 240 atoms): 117 to 600 s each on 16 vCPUs (AMD EPYC, Intel Xeon).", "HSE06-D3(BJ) single point, with a search for lower electronic states, 7 runs (180 to 240 atoms): 378 to 1,188 s each on 16 vCPUs (AMD EPYC, Intel Xeon).", "rev-vdW-DF2 single point of a molecule in the DFT code, with a search for lower electronic states, 2 runs (3 to 15 atoms): 13 to 24 s each on 8 vCPUs (AMD EPYC).", "optB88-vdW single point of a molecule in the DFT code, with a search for lower electronic states, 2 runs (3 to 15 atoms): 21 to 65 s each on 8 vCPUs (AMD EPYC, Intel Xeon).", "HSE06-D3(BJ) single point of a molecule in the DFT code, with a search for lower electronic states, 2 runs (3 to 15 atoms): 13 to 27 s each on 8 vCPUs (AMD EPYC)."]}